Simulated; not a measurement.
{"formula": "RbU2Se5", "space_group": "Immm", "property": "band gap", "method": {"name": "HSE06, without phonons or spin–orbit coupling", "program": "dft", "known_error": "In our tests HSE06 left no gap in two magnets that are measured to have one of about 1 eV or more."}, "notes": ["The calculation keeps the crystal's symmetry, so it could miss a gap that needs orbitals or charges to order, or atoms to pair.", "The remaining notes are on the crystal's structure and ground state.", "A partly filled 5f shell has several states in r²SCAN, and a calculation can end in one that is up to 0.1 eV per atom above the lowest, with another gap and another ranking of the magnetic orders.", "The ground state's moments on uranium are the spins alone, without the orbital moments that spin–orbit coupling brings. The real moments on uranium, and their order, may be quite different, or they may vanish.", "r²SCAN puts the filled 5f levels of uranium too high and the empty ones too low, which can close a gap.", "r²SCAN+rVV10 can give a metal moments that are too large, or that the real one lacks, and can choose the wrong order."], "values": {"band_gap_eV": 0.0}, "structure": {"cell": {"a": 4.302, "b": 7.082, "c": 14.878}, "sites": [["Rb", "2a", 0, 0, 0], ["U", "4j", 0.5, 0, 0.3163], ["Se", "2d", 0.5, 0, 0.5], ["Se", "8l", 0, 0.2569, 0.3439]], "relaxed_in": "r²SCAN+rVV10", "starting_structure": "a calculated one from the Open Quantum Materials Database"}, "ground_state": {"method": "r²SCAN+rVV10", "program": "dft", "energy_above_hull_meV_per_atom": 7, "band_gap_eV": 0.0, "band_gap_with_spin_orbit_eV": 0.0, "magnetic_order": "antiferromagnetic"}, "run_times": {"this_property": ["HSE06 single point with band energies, 2 runs (16 atoms, 32 k-points, bands at 8 k-points, spin-polarised): 14 to 31 min each on 32 vCPUs (Intel Xeon).", "PBEsol+U single point, 3 runs (16 atoms, 6 k-points, spin-polarised): 17 to 43 s each on 4 vCPUs (Intel Xeon), summing to 92 s.", "PBEsol+U search for the lowest filling of the orbitals (16 atoms, 6 k-points, spin-polarised, light settings): 7.2 min on 4 vCPUs (Intel Xeon).", "Together these used 24 vCPU-hours."]}}